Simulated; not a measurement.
{"series": "A molecule breaks one of a surface atom's bonds (the etchant: HX; the proton's relay: none; the surface: Si(100)-(2×1), with one H on each dimer atom; the site: 1; the bond: to *Si (a back bond); the atom's end groups: X₂; the atom's bonds to the solid: 2; the earlier steps: 1 × HX)", "what_changes": "the halogen X", "about": "These values are gathered from the members' own records, and the series may have further members that aren't given here. A pair of members is compared in the methods that have both. The methods disagree on it if two put it in opposite orders, each by more than any stated margin, and it's otherwise too close to tell if one is within that margin. Signs are counted likewise. A percentage is null where the mean size is within the margin. Agreement between methods doesn't show that they're right.", "quantities": [{"quantity": "the adsorption energy, in eV", "methods_and_checks": [{"for": ["F"], "about": "Plane-wave PAW DFT on slabs in the DFT code, with no zero-point terms. A learned potential proposed the structures, r²SCAN+rVV10 converged them, and any other method is a single point on those. Where 17 saddles from the same search were set against experiments, mostly for small molecules on silicon and metals, r²SCAN+rVV10's energy from the gas was off by 0.38 eV on average (70% of their mean size), and too low in 16. Against seven measured activation energies of eliminations from silanes, halodisilanes and germanes in the gas, r²SCAN+rVV10 with zero-point terms was off by 0.18 eV on average (8%), and missed our mark on the changes between like reactions (0.28 eV off, or about 100% of their mean size). On those molecules ωB97M-V (7%) and CCSD(T) (5%) met our marks. The highest step of one atom's removal didn't predict the measured activation energies of eight whole etches of Si and SiO₂, and missed our mark. Three of those, all by halogens or their atoms, had a stage for which no path to a stable product was found, and the other five were off by 0.8 eV on average (about 80%). RPBE has no dispersion term, so can put a state that dispersion binds, as it does a large adsorbed molecule, far too high. The methods' agreement is therefore also counted without it. A value “on a cluster” is a hybrid's on the slab, corrected to the named method on a cluster that is cut from it, and so isn't independent of that hybrid's."}, {"for": ["Cl"], "about": "Plane-wave PAW DFT on slabs in the DFT code, with no zero-point terms. A learned potential proposed the structures, r²SCAN+rVV10 converged them, and any other method is a single point on those. Where 17 saddles from the same search were set against experiments, mostly for small molecules on silicon and metals, r²SCAN+rVV10's energy from the gas was off by 0.38 eV on average (70% of their mean size), and too low in 16. Against seven measured activation energies of eliminations from silanes, halodisilanes and germanes in the gas, r²SCAN+rVV10 with zero-point terms was off by 0.18 eV on average (8%), and missed our mark on the changes between like reactions (0.28 eV off, or about 100% of their mean size). On those molecules ωB97M-V (7%) and CCSD(T) (5%) met our marks. The highest step of one atom's removal didn't predict the measured activation energies of eight whole etches of Si and SiO₂, and missed our mark. Three of those, all by halogens or their atoms, had a stage for which no path to a stable product was found, and the other five were off by 0.8 eV on average (about 80%). RPBE has no dispersion term, so can put a state that dispersion binds, as it does a large adsorbed molecule, far too high. The methods' agreement is therefore also counted without it."}], "members": [{"member": "F", "note": "Its own record lists a doubt.", "r²SCAN+rVV10": -0.3, "CCSD(T) on a cluster": -0.26, "HSE06-D3(BJ)": -0.25, "rev-vdW-DF2": -0.25, "RPBE": 0.02, "ωB97M-V": -0.28}, {"member": "Cl", "note": "Its own record lists a doubt.", "r²SCAN+rVV10": -0.16, "HSE06-D3(BJ)": -0.21, "rev-vdW-DF2": -0.18, "RPBE": 0.01, "ωB97M-V": -0.16}], "agreement": {"margin": 0.03, "all methods but CCSD(T) on a cluster and RPBE": {"on_each_member's_sign": {"agree": 2, "disagree": 0}, "on_each_pair's_order": {"agree": 1, "disagree": 0}}, "all methods": {"on_each_member's_sign": {"agree": 0, "disagree": 0, "too_close_to_tell": 2}, "on_each_pair's_order": {"agree": 0, "disagree": 0, "too_close_to_tell": 1}}, "HSE06-D3(BJ) against r²SCAN+rVV10": {"on_each_member's_sign": {"agree": 2, "disagree": 0}, "on_each_pair's_order": {"agree": 1, "disagree": 0}, "mean_difference": 0.0, "mean_absolute_difference_as_percent_of_the_mean_size": 21.7, "mean_absolute_difference_in_changes_between_members_as_percent_of_their_mean_size": 71.4}, "rev-vdW-DF2 against r²SCAN+rVV10": {"on_each_member's_sign": {"agree": 2, "disagree": 0}, "on_each_pair's_order": {"agree": 1, "disagree": 0}, "mean_difference": 0.015, "mean_absolute_difference_as_percent_of_the_mean_size": 15.2, "mean_absolute_difference_in_changes_between_members_as_percent_of_their_mean_size": 50.0}, "ωB97M-V against r²SCAN+rVV10": {"on_each_member's_sign": {"agree": 2, "disagree": 0}, "on_each_pair's_order": {"agree": 1, "disagree": 0}, "mean_difference": 0.01, "mean_absolute_difference_as_percent_of_the_mean_size": 4.3, "mean_absolute_difference_in_changes_between_members_as_percent_of_their_mean_size": 14.3}, "RPBE against r²SCAN+rVV10": {"on_each_member's_sign": {"agree": 0, "disagree": 0, "too_close_to_tell": 2}, "on_each_pair's_order": {"agree": 0, "disagree": 0, "too_close_to_tell": 1}, "mean_difference": 0.245, "mean_absolute_difference_as_percent_of_the_mean_size": 106.5, "mean_absolute_difference_in_changes_between_members_as_percent_of_their_mean_size": 107.1}}}, {"quantity": "the reaction energy, in eV", "methods_and_checks": [{"for": ["F"], "about": "Plane-wave PAW DFT on slabs in the DFT code, with no zero-point terms. A learned potential proposed the structures, r²SCAN+rVV10 converged them, and any other method is a single point on those. Where 17 saddles from the same search were set against experiments, mostly for small molecules on silicon and metals, r²SCAN+rVV10's energy from the gas was off by 0.38 eV on average (70% of their mean size), and too low in 16. Against seven measured activation energies of eliminations from silanes, halodisilanes and germanes in the gas, r²SCAN+rVV10 with zero-point terms was off by 0.18 eV on average (8%), and missed our mark on the changes between like reactions (0.28 eV off, or about 100% of their mean size). On those molecules ωB97M-V (7%) and CCSD(T) (5%) met our marks. The highest step of one atom's removal didn't predict the measured activation energies of eight whole etches of Si and SiO₂, and missed our mark. Three of those, all by halogens or their atoms, had a stage for which no path to a stable product was found, and the other five were off by 0.8 eV on average (about 80%). RPBE has no dispersion term, so can put a state that dispersion binds, as it does a large adsorbed molecule, far too high. The methods' agreement is therefore also counted without it. A value “on a cluster” is a hybrid's on the slab, corrected to the named method on a cluster that is cut from it, and so isn't independent of that hybrid's."}, {"for": ["Cl"], "about": "Plane-wave PAW DFT on slabs in the DFT code, with no zero-point terms. A learned potential proposed the structures, r²SCAN+rVV10 converged them, and any other method is a single point on those. Where 17 saddles from the same search were set against experiments, mostly for small molecules on silicon and metals, r²SCAN+rVV10's energy from the gas was off by 0.38 eV on average (70% of their mean size), and too low in 16. Against seven measured activation energies of eliminations from silanes, halodisilanes and germanes in the gas, r²SCAN+rVV10 with zero-point terms was off by 0.18 eV on average (8%), and missed our mark on the changes between like reactions (0.28 eV off, or about 100% of their mean size). On those molecules ωB97M-V (7%) and CCSD(T) (5%) met our marks. The highest step of one atom's removal didn't predict the measured activation energies of eight whole etches of Si and SiO₂, and missed our mark. Three of those, all by halogens or their atoms, had a stage for which no path to a stable product was found, and the other five were off by 0.8 eV on average (about 80%). RPBE has no dispersion term, so can put a state that dispersion binds, as it does a large adsorbed molecule, far too high. The methods' agreement is therefore also counted without it."}], "members": [{"member": "F", "note": "Its own record lists a doubt.", "r²SCAN+rVV10": -1.29, "CCSD(T) on a cluster": -1.27, "HSE06-D3(BJ)": -1.06, "rev-vdW-DF2": -1.11, "RPBE": -0.74, "ωB97M-V": -1.32}, {"member": "Cl", "note": "Its own record lists a doubt. It's to the lowest product found.", "r²SCAN+rVV10": -0.6, "HSE06-D3(BJ)": -0.49, "rev-vdW-DF2": -0.53, "RPBE": -0.16, "ωB97M-V": -0.67}], "agreement": {"margin": 0.03, "all methods but CCSD(T) on a cluster and RPBE": {"on_each_member's_sign": {"agree": 2, "disagree": 0}, "on_each_pair's_order": {"agree": 1, "disagree": 0}}, "all methods": {"on_each_member's_sign": {"agree": 2, "disagree": 0}, "on_each_pair's_order": {"agree": 1, "disagree": 0}}, "HSE06-D3(BJ) against r²SCAN+rVV10": {"on_each_member's_sign": {"agree": 2, "disagree": 0}, "on_each_pair's_order": {"agree": 1, "disagree": 0}, "mean_difference": 0.17, "mean_absolute_difference_as_percent_of_the_mean_size": 18.0, "mean_absolute_difference_in_changes_between_members_as_percent_of_their_mean_size": 17.4}, "rev-vdW-DF2 against r²SCAN+rVV10": {"on_each_member's_sign": {"agree": 2, "disagree": 0}, "on_each_pair's_order": {"agree": 1, "disagree": 0}, "mean_difference": 0.125, "mean_absolute_difference_as_percent_of_the_mean_size": 13.2, "mean_absolute_difference_in_changes_between_members_as_percent_of_their_mean_size": 15.9}, "ωB97M-V against r²SCAN+rVV10": {"on_each_member's_sign": {"agree": 2, "disagree": 0}, "on_each_pair's_order": {"agree": 1, "disagree": 0}, "mean_difference": -0.05, "mean_absolute_difference_as_percent_of_the_mean_size": 5.3, "mean_absolute_difference_in_changes_between_members_as_percent_of_their_mean_size": 5.8}, "RPBE against r²SCAN+rVV10": {"on_each_member's_sign": {"agree": 2, "disagree": 0}, "on_each_pair's_order": {"agree": 1, "disagree": 0}, "mean_difference": 0.495, "mean_absolute_difference_as_percent_of_the_mean_size": 52.4, "mean_absolute_difference_in_changes_between_members_as_percent_of_their_mean_size": 15.9}}}]}